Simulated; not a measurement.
{"formula": "Sn4GeS5", "space_group": "I4", "property": "dielectric response", "method": {"name": "r²SCAN perturbation theory, at 0 K", "program": "dft", "known_error": "In our tests against measurements, in r²SCAN, electronic permittivities of main-group and closed-shell compounds were typically 4% too high (65 crystals)."}, "notes": ["In our tests on crystals that have gaps under 1.5 eV and no Pb or Bi, the electronic permittivity was up to 40% off.", "The indices and the reflectance, at normal incidence, hold well below the gap and above the vibrations, and the polarisability is by Clausius and Mossotti's relation. A single permittivity is a mean over directions, and the single index and the reflectance follow from the mean electronic permittivity. The principal indices are listed lowest first, and the birefringence is their spread.", "Tensors have x along a and y in the plane of a and b, and a Born tensor is that of the atom at its site's listed position, with a row for each direction of the field. An element's sites are numbered in the structure's order.", "The listed frequencies are harmonic, at Γ and transverse, with each degenerate set given once, and a negative one is imaginary. Stability away from Γ wasn't calculated.", "The values leave out spin–orbit coupling."], "caution": "Some of these results are doubtful; see the notes after them.", "values": {"static_permittivity": null, "electronic_permittivity": 22.9, "ionic_permittivity": null, "refractive_index": 4.78, "principal_refractive_indices": [4.405, 4.962, 4.962], "birefringence": 0.556, "reflectance_below_the_gap": 0.428, "electronic_polarisability_Å3_per_formula_unit": 50.8, "static_permittivity_tensor": null, "electronic_permittivity_tensor": [[24.6, 0, 0], [0, 24.6, 0], [0, 0, 19.4]], "born_charges_e": [{"site": "Sn", "mean": 4.67, "tensor": [[4.98, 0.3, 0.1], [0.35, 4.43, 0.1], [0.12, -0.09, 4.6]]}, {"site": "Ge", "mean": 4.16, "tensor": [[4.74, 0, 0], [0, 4.74, 0], [0, 0, 3.0]]}, {"site": "S1", "mean": -4.22, "tensor": [[-4.58, -0.02, 0], [0.02, -4.58, 0], [0, 0, -3.48]]}, {"site": "S2", "mean": -4.66, "tensor": [[-4.96, 0.01, -0.11], [-0.05, -4.53, -0.37], [0.02, -0.23, -4.48]]}], "infrared_active_frequencies_cm-1": [-56, 56, 64, 77, 79, 93, 95, 100, 134, 135, 153, 187, 207, 213], "permittivity_that_each_adds": null, "other_optical_frequencies_cm-1": [42, 60, 88, 113, 139, 201], "highest_polar_longitudinal_frequency_cm-1": 247}, "structure": {"cell": {"a": 9.12, "c": 5.817}, "sites": [["Sn", "8c", 0.1066, 0.2988, 0], ["Ge", "2a", 0, 0, 0.4872], ["S", "2a", 0, 0, 0.0646], ["S", "8c", 0.104, 0.2838, 0.5368]], "relaxed_in": "r²SCAN", "starting_structure": "a calculated one from the Alexandria database"}, "ground_state": {"method": "r²SCAN", "program": "dft", "energy_above_hull_meV_per_atom": 113, "magnetic_order": "none"}, "notes_on_the_results": {"notes": ["The least direct gap is only 0.62 eV in r²SCAN, whose gaps are usually too narrow, so the electronic permittivity and the figures that grow with it may be too large. In our tests r²SCAN's ε∞ was 7% above measurement in GaAs, but 29% in Cu₂O, whose band edge has d states.", "The static permittivity is too unsure to count as a result. A vibration at Γ is imaginary, at 56i cm⁻¹, so in r²SCAN the crystal would distort, unless zero-point motion or heat holds it. The ions' response holds only at a minimum. From the electrons and the real vibrations alone, the static permittivity would be 135 in the plane of a and b and 67.1 along c, with a mean of 112. That leaves out a polar vibration that came out imaginary or at zero, so a real crystal's value may be far higher for a field along that vibration's dipole.", "The lowest optical vibration's kinetic energy is 61% S, 27% Ge and 12% Sn, and the highest one's 80% S and 20% Ge.", "By site, the lowest vibration's kinetic energy is 61% S2, 27% Ge and 12% Sn.", "The remaining notes are on the crystal's structure and ground state.", "At its size, the gap in r²SCAN is typically 20 to 40% too narrow, by our tests, and can be under half the real one."]}, "run_times": {"this_property": ["r²SCAN DFPT Γ-point phonons, permittivity and Born charges with their ground state (10 atoms, 160 k-points, 8×8×8 k-mesh for the density and further k-points of its own for the field's response): 88 s on 16 vCPUs (AMD EPYC)."]}}